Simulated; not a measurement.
{"series": "The resistivity of foreign atoms between the sites of W5Si3", "what_changes": "the foreign element", "about": "These values are gathered from the members' own records, and the series may have further members that aren't given here. A pair of members is compared in the methods that have both. The methods disagree on it if two put it in opposite orders, each by more than any stated margin, and it's otherwise too close to tell if one is within that margin. Signs are counted likewise. A percentage is null where the mean size is within the margin. Agreement between methods doesn't show that they're right.", "quantities": [{"quantity": "the added resistivity in the dilute limit, in µΩ·cm per at.%, as a mean over directions", "methods_and_checks": ["The cold residual resistivity of a lone relaxed defect, by plane-wave PAW DFT, with no spin–orbit coupling. This method passed its lab check on elemental metals. The main method differed from the measured residual resistivities of 67 solutes and vacancies, in 12 elemental metals, by 30% on average, where our limit for passing is 35%. The 6 vacancies were off by a factor of 1.6 on average (5 too high), and the 12 solutes in cobalt by a factor of 1.6 on average (11 too low). The worst was a magnetic solute, too low by a factor of 4.9 in r²SCAN, but within a quarter in three other functionals. The main method differed from 6 less certain values, among them Ru's only two, by a factor of 2.3 on average. We found no measurement for Rh, Ir or a compound."], "members": [{"member": "C", "note": "Spin–orbit coupling, which these values lack, raises the small cell's by 33%.", "r²SCAN": 33.7, "PBEsol": 33.7, "RPBE": 34.8, "LAK": 34.2}, {"member": "N", "note": "Spin–orbit coupling, which these values lack, raises the small cell's by 30%.", "r²SCAN": 39.9, "PBEsol": 38.7, "RPBE": 40.8, "LAK": 43.1}, {"member": "O", "note": "Spin–orbit coupling, which these values lack, raises the small cell's by 27%.", "r²SCAN": 26.0, "PBEsol": 25.0, "RPBE": 25.9, "LAK": 26.6}, {"member": "Cl", "note": "A host atom has moved 0.72 Å from its site, so the name says only how the defect began, and the method is less reliable for it. Spin–orbit coupling, which these values lack, raises the small cell's by 20%.", "r²SCAN": 71.5, "PBEsol": 68.3, "RPBE": 71.4, "LAK": 72.5}], "agreement": {"margin": 0.1, "all methods": {"on_each_member's_sign": {"agree": 4, "disagree": 0}, "on_each_pair's_order": {"agree": 6, "disagree": 0}}, "PBEsol against r²SCAN": {"on_each_member's_sign": {"agree": 4, "disagree": 0}, "on_each_pair's_order": {"agree": 6, "disagree": 0}, "mean_difference": -1.35, "mean_absolute_difference_as_percent_of_the_mean_size": 3.2, "mean_absolute_difference_in_changes_between_members_as_percent_of_their_mean_size": 6.9}, "RPBE against r²SCAN": {"on_each_member's_sign": {"agree": 4, "disagree": 0}, "on_each_pair's_order": {"agree": 6, "disagree": 0}, "mean_difference": 0.45, "mean_absolute_difference_as_percent_of_the_mean_size": 1.3, "mean_absolute_difference_in_changes_between_members_as_percent_of_their_mean_size": 3.2}, "LAK against r²SCAN": {"on_each_member's_sign": {"agree": 4, "disagree": 0}, "on_each_pair's_order": {"agree": 6, "disagree": 0}, "mean_difference": 1.33, "mean_absolute_difference_as_percent_of_the_mean_size": 3.1, "mean_absolute_difference_in_changes_between_members_as_percent_of_their_mean_size": 6.0}}}]}